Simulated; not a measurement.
{"formula": "Mg13Al14", "space_group": "Im-3m", "property": "relaxed structure and formation energy", "method": {"name": "r²SCAN", "program": "dft", "known_error": "On alloys and other crystals with few anions or none in our tests, it missed measured formation enthalpies by 0.05 eV per atom and volumes by 1.5% on average. Its competing phases and elements may have used one too. Put on one zero, their energies agreed within 0.13 meV per atom in nine of ten, but about one magnetic run in fifty ended in another state."}, "notes": ["A learned potential took the relaxation's first steps, and DFT finished it. No distortion of lower symmetry was looked for, except any that an order of spins or orbitals brings, so the crystal may be unstable against one.", "The hull is built from a list of measured and predicted phases of these elements, in the same method. Most of those were relaxed by a learned potential and then loosely by DFT, which in a few left the potential's cell as it was.", "The states at the Fermi level are averaged over about 0.1 eV.", "A label such as Mg1 counts that element's sites, in the structure's order.", "The formation energy is relative to hcp Mg and fcc Al.", "A real form can lie above another if it is made at high pressure or temperature. DFT can also misrank two forms, as r²SCAN puts rutile above anatase, and hcp Co above bcc."], "structure": {"cell": {"a": 10.09}, "sites": [["Mg", "2a", 0, 0, 0], ["Mg", "24h", 0, 0.3425, 0.3425], ["Al", "12e", 0.3037, 0, 0], ["Al", "16f", 0.1709, 0.1709, 0.1709]], "relaxed_in": "r²SCAN", "before_relaxation": {"source": "a calculated one from the Materials Project", "space_group": "Im-3m", "cell": {"a": 10.197}, "sites": [["Mg", "2a", 0, 0, 0], ["Mg", "24h", 0, 0.3437, 0.3437], ["Al", "12e", 0.3, 0, 0], ["Al", "16f", 0.1708, 0.1708, 0.1708]]}}, "values": {"formation_energy_eV_per_atom": 0.086, "energy_above_hull_meV_per_atom": 101, "cohesive_energy_eV_per_atom": 2.6, "band_gap_eV": 0.0, "states_at_fermi_level_per_eV_per_atom": 0.35, "unenhanced_sommerfeld_coefficient_mJ_per_K2_per_mol_of_atoms": 0.82, "density_g_per_cm3": 2.24, "volume_Å3_per_atom": 19.03, "magnetic_order": "none", "dimensions_of_bonding": 3, "is_polar": false, "nearest_neighbours_Å": {"Al–Al": 2.77, "Mg–Mg": 2.92, "Mg–Al": 2.99}, "neighbours": {"Mg1": "14 Al (8 at 2.99 and 6 at 3.06 Å)", "Mg2": "6 Mg (4 at 2.92 and 2 at 3.18 Å) and 6 Al (2 at 2.99, 2 at 3.00 and 2 at 3.33 Å)", "Al1": "4 Al at 2.78 Å and 5 Mg (4 at 3.00 and 1 at 3.06 Å)", "Al2": "4 Al (1 at 2.77 and 3 at 2.78 Å) and 7 Mg (4 at 2.99 and 3 at 3.33 Å)"}, "lowest_mixture_of_other_formulas": [{"formula": "Mg3Al2", "space_group": "P4_132", "share_of_atoms": 0.556, "formation_energy_eV_per_atom": -0.018, "structure_is_from": "OQMD"}, {"formula": "MgAl2", "space_group": "P6_3/mmc", "share_of_atoms": 0.444, "formation_energy_eV_per_atom": -0.012, "structure_is_from": "the Materials Project"}], "energy_above_that_mixture_meV_per_atom": 101}, "notes_on_the_results": {"notes": ["Another structure of this formula, one built by analogy with a form of Ca₁₃Al₁₄, in space group C2/m, lies 46 meV per atom below the crystal. That structure has a formation energy of 0.040 eV per atom and 19.8 Å³ per atom, and is listed with 27 atoms in its primitive cell. On its own mesh of k-points, that structure's gap is zero in r²SCAN.", "The relaxed crystal is itself among the listed phases, one from the Materials Project, and the Materials Project or the COD lists a sample in its space group.", "No moments survive from a start with parallel spins."]}, "run_times": {"relaxation_and_ground_state": ["The learned potential PET-MAD, first guess at the structure, which DFT may not use (27 atoms): 13 s on 4 vCPUs (AMD EPYC).", "r²SCAN single point, 3 runs (27 atoms): from 8 s (4×4×4 k-mesh, light settings) to 16 s (4×4×4 k-mesh, spin-polarised, light settings) on 4 vCPUs (AMD EPYC), summing to 38 s.", "r²SCAN single point (27 atoms, 6×6×6 k-mesh): 7 s on 16 vCPUs (AMD EPYC).", "r²SCAN relaxation, 2 runs (27 atoms, 4 steps): 6 s (5×5×5 k-mesh) and 14 s (6×6×6 k-mesh) on 16 vCPUs (AMD EPYC).", "r²SCAN single point with band energies (27 atoms, 5×5×5 k-mesh, bands at 29 k-points): 10 s on 16 vCPUs (AMD EPYC).", "Together these used 13 vCPU-minutes."]}}